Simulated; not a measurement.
{"series": "Na on Y's site in different crystals", "what_changes": "the host, in order of its band gap", "about": "These values are gathered from the members' own records, and the series may have further members that aren't given here. A pair of members is compared in the methods that have both. The methods disagree on it if two put it in opposite orders, each by more than any stated margin, and it's otherwise too close to tell if one is within that margin. Signs are counted likewise. A percentage is null where the mean size is within the margin. Agreement between methods doesn't show that they're right.", "quantities": [{"quantity": "formation energy from the elements at 0 K, with the Fermi level in mid-gap, in eV", "methods_and_checks": ["The guest comes from its element at 0 K, and any atom that it replaces returns to its own, so no compound limits their chemical potentials. The Fermi level is in the middle of HSE06's gap, and each method has its own lowest charge there. The elements have r²SCAN's structures and magnetic orders in each method, but for weak moments and moves worth under 0.05 eV, and any change that r²SCAN found in a larger supercell is added in each. Unless it's noted otherwise, the r²SCAN and rev-vdW-DF2 values are VASP's, shifted by our DFT code's difference from it on single points in r²SCAN. The HSE06 value comes from the same code and supercells as its levels, with no dispersion forces. The rev-vdW-DF2 value comes from single points in VASP on r²SCAN's structures and spins, at each charge within 0.5 eV of the lowest in r²SCAN. HSE06's and rev-vdW-DF2's formation energies haven't been checked against measurements."], "members": [{"member": "Y2O3 (Ia-3)", "note": "HSE06's value rests on elemental Y, and a hybrid is poorly suited to a metal with partly filled d bands.", "r²SCAN": 6.46, "HSE06": 6.54, "rev-vdW-DF2": 6.06}, {"member": "Y3Al5O12 (Ia-3d)", "note": "HSE06's value rests on elemental Y, and a hybrid is poorly suited to a metal with partly filled d bands. In HSE06 and DD-RSH-CAM a state came from a start with a further trapped hole, which r²SCAN wasn't given.", "r²SCAN": 6.61, "HSE06": 6.6, "rev-vdW-DF2": 6.4}, {"member": "YOF (R-3m)", "note": "HSE06's value rests on elemental Y, and a hybrid is poorly suited to a metal with partly filled d bands.", "r²SCAN": 5.97, "HSE06": 6.07, "rev-vdW-DF2": 5.59}], "agreement": {"margin": 0.1, "all methods": {"on_each_member's_sign": {"agree": 3, "disagree": 0}, "on_each_pair's_order": {"agree": 2, "disagree": 0, "too_close_to_tell": 1}}, "HSE06 against r²SCAN": {"on_each_member's_sign": {"agree": 3, "disagree": 0}, "on_each_pair's_order": {"agree": 2, "disagree": 0, "too_close_to_tell": 1}, "mean_difference": 0.0567, "mean_absolute_difference_as_percent_of_the_mean_size": 1.0, "mean_absolute_difference_in_changes_between_members_as_percent_of_their_mean_size": 17.2}, "rev-vdW-DF2 against r²SCAN": {"on_each_member's_sign": {"agree": 3, "disagree": 0}, "on_each_pair's_order": {"agree": 3, "disagree": 0}, "mean_difference": -0.33, "mean_absolute_difference_as_percent_of_the_mean_size": 5.2, "mean_absolute_difference_in_changes_between_members_as_percent_of_their_mean_size": 29.7}}}, {"quantity": "the donor level, at which it stops being positive, in eV below the conduction-band bottom", "methods_and_checks": ["Each member is one guest atom in a supercell at one k-point, corrected for the cell's size, and usually by a larger cell in r²SCAN, which in narrow gaps has four. With VASP its structures were searched for in PBEsol and relaxed in r²SCAN, with rVV10 where that is named. The hybrids HSE06 and DD-RSH-CAM, in our DFT code, start mainly from those and from each other's, and r²SCAN's levels are set against HSE06's band edges, so the three aren't independent. Spin–orbit coupling is left out. Where an element has several sites, members may be on different ones. A value that isn't settled is left out, and the members' own records have further doubts. On 104 measured levels r²SCAN was 14% of the gap off on average, which passed our mark. It missed on 3d metals on a site and in Ge. On 105 measured levels HSE06 was 13% of the gap off on average, which passed our mark. It missed on 3d metals on a site, on interstitials and in Ge. On 98 measured levels DD-RSH-CAM was 16% of the gap off on average, which passed our mark. It missed on 3d metals on a site, on interstitials, in Ge, on single acceptors, on interstitial hydrogen and on 3d metals. The tests of the method as it's run here weren't blind: the calculation, and our rules for which values count, were refined after results on those cases had been seen, though nothing was fitted to them. In earlier blind tests against measurement, all three passed our mark on hydrogen and missed it on single donors, and r²SCAN passed it on 3d metals and missed it on single acceptors. A level in the gap is never negative, so the tally of signs says nothing here."], "members": [{"member": "Y3Al5O12 (Ia-3d)", "note": "None is counted, though there may be one, in r²SCAN. In HSE06 and DD-RSH-CAM a state came from a start with a further trapped hole, which r²SCAN wasn't given.", "HSE06": 5.52, "DD-RSH-CAM": 6.29}, {"member": "YOF (R-3m)", "r²SCAN": 5.22, "HSE06": 5.11, "DD-RSH-CAM": 5.65}], "agreement": {"margin": 0.05, "all methods": {"on_each_member's_sign": {"agree": 2, "disagree": 0}, "on_each_pair's_order": {"agree": 1, "disagree": 0}}, "DD-RSH-CAM against HSE06": {"on_each_member's_sign": {"agree": 2, "disagree": 0}, "on_each_pair's_order": {"agree": 1, "disagree": 0}, "mean_difference": 0.655, "mean_absolute_difference_as_percent_of_the_mean_size": 12.3, "mean_absolute_difference_in_changes_between_members_as_percent_of_their_mean_size": 56.1}}}, {"quantity": "the acceptor level, at which it turns negative, in eV above the valence-band top", "methods_and_checks": ["Each member is one guest atom in a supercell at one k-point, corrected for the cell's size, and usually by a larger cell in r²SCAN, which in narrow gaps has four. With VASP its structures were searched for in PBEsol and relaxed in r²SCAN, with rVV10 where that is named. The hybrids HSE06 and DD-RSH-CAM, in our DFT code, start mainly from those and from each other's, and r²SCAN's levels are set against HSE06's band edges, so the three aren't independent. Spin–orbit coupling is left out. Where an element has several sites, members may be on different ones. A value that isn't settled is left out, and the members' own records have further doubts. On 104 measured levels r²SCAN was 14% of the gap off on average, which passed our mark. It missed on 3d metals on a site and in Ge. On 105 measured levels HSE06 was 13% of the gap off on average, which passed our mark. It missed on 3d metals on a site, on interstitials and in Ge. On 98 measured levels DD-RSH-CAM was 16% of the gap off on average, which passed our mark. It missed on 3d metals on a site, on interstitials, in Ge, on single acceptors, on interstitial hydrogen and on 3d metals. The tests of the method as it's run here weren't blind: the calculation, and our rules for which values count, were refined after results on those cases had been seen, though nothing was fitted to them. In earlier blind tests against measurement, all three passed our mark on hydrogen and missed it on single donors, and r²SCAN passed it on 3d metals and missed it on single acceptors. A level in the gap is never negative, so the tally of signs says nothing here."], "members": [{"member": "Y3Al5O12 (Ia-3d)", "note": "It isn't settled in r²SCAN. In HSE06 and DD-RSH-CAM a state came from a start with a further trapped hole, which r²SCAN wasn't given.", "HSE06": 1.09, "DD-RSH-CAM": 2.51}, {"member": "YOF (R-3m)", "note": "It is (0/−2) in HSE06 and DD-RSH-CAM.", "r²SCAN": 1.6, "HSE06": 1.86, "DD-RSH-CAM": 3.12}], "agreement": {"margin": 0.05, "all methods": {"on_each_member's_sign": {"agree": 2, "disagree": 0}, "on_each_pair's_order": {"agree": 1, "disagree": 0}}, "DD-RSH-CAM against HSE06": {"on_each_member's_sign": {"agree": 2, "disagree": 0}, "on_each_pair's_order": {"agree": 1, "disagree": 0}, "mean_difference": 1.34, "mean_absolute_difference_as_percent_of_the_mean_size": 90.8, "mean_absolute_difference_in_changes_between_members_as_percent_of_their_mean_size": 20.8}}}]}